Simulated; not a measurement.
{"formula": "InSbSe", "space_group": "Pm", "property": "point defect", "of": {"defect": "I on Se's site", "site": ["Se", "1b", 0.0806, 0.5, 0.8069]}, "method": {"name": "r²SCAN+rVV10 supercell at one k-point, searched from several starting structures in PBEsol, corrected for its size, and set against HSE06's band edges", "program": "VASP 6.6.1, with our DFT code for the band edges and the permittivity, and pydefect 0.10.1 for the correction", "known_error": "Twenty donors' levels were 0.15 eV from measured ones on average, but the seven deeper than 0.1 eV were 0.4 off and the worst 1.4; formation energies were 0.5 eV off for Schottky and Frenkel pairs, nearly all in halides, and a like calculation of neutral oxygen vacancies was 0.8 eV off."}, "notes": ["Charges from +1 to −3 were calculated, in a supercell of 48 atoms whose images lie 11.8 Å apart. There, at one mean-value k-point, away from Γ, VASP relaxed 19 defect structures with PBEsol, and then, with r²SCAN+rVV10, the best at each charge that the defect held. A relaxation stops, often at its first step in the second functional, once it is predicted to gain under 4 meV more in the first or 8 meV in the second, and that gain is counted. One that runs out of steps may have up to 50 meV left. The size correction (after Kumagai and Oba) uses a static permittivity of 8.3 to 11.6 by axis. Of two sites it is on the one that is lowest at a charge of +1, by 0.08 eV in PBEsol. Its other charges were started only there, and on another site its levels may differ.", "Only the nearest neighbours are listed, so longer bonds may be left out.", "The remaining notes are on the crystal's structure and ground state.", "Without spin–orbit coupling, a narrow gap in r²SCAN+rVV10 of a compound of Sb, Te, Hg or Tl can be too wide as well as too narrow."], "caution": "Some of these results are doubtful; see the notes after them.", "structure": {"cell": {"a": 6.799, "b": 4.072, "c": 7.56, "beta": 106.9}, "sites": [["In", "1a", 0, 0, 0], ["In", "1b", 0.4662, 0.5, 0.0224], ["Sb", "1a", 0.2002, 0, 0.3854], ["Sb", "1b", 0.4986, 0.5, 0.401], ["Se", "1a", 0.5966, 0, 0.864], ["Se", "1b", 0.0806, 0.5, 0.8069]], "relaxed_in": "r²SCAN+rVV10", "starting_structure": "a calculated one from the Alexandria database"}, "values": {"stable_charges": null, "transition_levels": null, "formation_energy_with_fermi_level_at_valence_band_top_eV": null, "formation_energy_with_fermi_level_in_mid_gap_eV": null}, "ground_state": {"method": "r²SCAN+rVV10", "program": "our DFT code", "energy_above_hull_meV_per_atom": 29, "magnetic_order": "none"}, "notes_on_the_results": {"notes": ["The band edges are HSE06's, by our DFT code, 1.4 eV apart. Aligned by the mean electrostatic potential, HSE06's valence-band top lies 0.15 eV below r²SCAN+rVV10's, and its conduction-band bottom 0.16 eV above r²SCAN+rVV10's, whose gap is 1.05 eV with the supercell's settings. These values leave out spin–orbit coupling, which narrows the ground state's gap by 0.03 eV. Unless it is said below, a deep level stays put while those edges move, so its depth changes by that edge's shift.", "The defect's levels aren't settled, since at a charge of −2 and −3 the whole cell rearranged. Started from the same rearrangement, the perfect supercell gains nothing that matters in PBEsol, so the rearrangement is the defect's own, and reaches too far for this cell.", "The study goes on without counting those runs of the defect, so none of the numbers below is settled. That leaves no calculated state at a charge of −2, though one there may be stable. It may lie far lower, so any formation energy below may be far too high, and any charge beyond those that were calculated is a guess. As the Fermi level rises through the gap, the defect's charge goes from +1 to −1. (+1/−1) lies 1.12 eV above the valence-band top and 0.23 eV below the conduction-band bottom. It takes more than one electron at once (negative U), and there the charge 0 lies 0.18 eV higher by a hydrogen-like estimate.", "At a charge of +1, it has 3 In at 2.97 Å, where Se had 3 In at 2.65 Å. At a charge of −1, it has 1 In at 2.90 Å and 1 Sb at 3.44 Å, where Se had 3 In at 2.65 Å (of which 2 In are now 3.68 to 3.79 Å away), and lies 1.5 Å off the site.", "Formation energy, not settled: 1.06 eV with the Fermi level in mid-gap (0.38 eV at the valence-band top and 1.27 eV at the conduction-band bottom), under the conditions of growth that favour the defect most, with chemical potentials, counted from the elements at 0 K, of −1.06 eV for I and −0.91 eV for Se, in equilibrium with I₂ gas at 1000 K and 1 bar, elemental Sb, solid InSe from the Materials Project and solid InSb from the Materials Project. These energies put the crystal 29 meV per atom above its competing phases of other formulas, which is within the functional's error, so it is taken as level with them, which narrows the chemical potentials' range or fixes them.", "At a charge of −1, −2 and −3 at least one starting structure didn't settle, or rearranged the whole cell, and is left out.", "These further numbers aren't settled. States at a charge of −2 and −3 aren't counted, since the whole cell rearranged. If they are counted, then by r²SCAN+rVV10's own states, at +1, 0, −1, −2 and −3, (−1/−2) lies 0.01 eV below the conduction-band bottom, and the uncounted state at a charge of −3 misses being stable by 0.34 eV."]}, "run_times": {"this_property": ["Our DFT code, r²SCAN single point, 2 runs (6 atoms): 9 s (50 k-points) and 12 s (200 k-points) on 4 vCPUs (AMD EPYC).", "Our DFT code, r²SCAN single point with band energies, 3 runs (6 atoms): from 7 s (96 k-points, bands at 4 k-points) to 22 s (50 k-points, bands at 103 k-points) on 4 vCPUs (AMD EPYC), summing to 37 s.", "Our DFT code, HSE06 single point with band energies (6 atoms, 80 k-points, bands at 5 k-points): 2.5 min on 16 vCPUs (Intel Xeon).", "Our DFT code, r²SCAN DFPT Γ-point phonons, permittivity and Born charges with their ground state (6 atoms, 120 k-points, further k-points of its own for the field's response): 2.1 min on 16 vCPUs (AMD EPYC).", "pydefect, finite-size charge corrections, 21 runs: 2 to 3 s each on 4 vCPUs (Intel Xeon), summing to 43 s.", "Its runs, timed or not, include those on the perfect crystal, and any on an element, but not those behind its hull of competing phases."]}}